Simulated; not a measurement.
{"material": "amorphous Si₉₅H₅ at 2.243 g/cm³", "nominal_atomic_percent": {"H": 5.0, "Si": 95.0}, "how_its_cells_were_made": "Learned potentials (NEPs) cooled 6 melts of about 104 atoms (starting temperature 2100 to 2300 K) at 4.7 to 300 K/ps, at the stated density. Of several coolings of each, the amorphous one of lowest energy was annealed by the learned potential PET-MAD. The amorphous ones were 2 from NEP89 and 4 from the NEP fitted to PBEsol. VASP, in r²SCAN+rVV10 without spin, then relaxed each glass's atoms at 0 K. Springs hindered gas molecules from forming while it was hot. The density is an input. So fast a quench leaves far more dangling bonds than a real film has, and the composition may really crystallise or unmix.", "cell": "Number 2 of 6. One cell's values scatter about the glass's.", "atoms_in_the_cell": {"H": 4, "Si": 98}, "structure": {"method": "A learned potential's quench, last relaxed in r²SCAN+rVV10 by our DFT code.", "cubic_cell_side_angstrom": 12.684, "positions_angstrom": {"H": [[4.65, 12.18, 1.4], [6.4, 2.19, 3.28], [8.51, 3.03, 1.1], [4.03, 10.23, 1.87]], "Si": [[2.19, 8.67, 6.11], [3.76, 6.31, 8.76], [2.5, 7.58, 2.05], [8.08, 12.15, 4.3], [6.53, 11.24, 7.38], [9.53, 12.21, 9.67], [9.19, 5.98, 1.97], [5.82, 9.12, 6.5], [3.02, 12.2, 7.33], [11.78, 12.61, 2.81], [10.6, 9.64, 8.91], [3.83, 2.56, 1.2], [3.72, 5.96, 3.15], [6.35, 11.44, 11.6], [0.82, 5.44, 5.73], [11.1, 1.28, 9.96], [4.6, 8.5, 11.49], [1.95, 12.43, 10.67], [9.42, 7.36, 6.45], [0.54, 7.31, 7.16], [9.37, 9.46, 5.63], [12.15, 12.58, 0.54], [3.74, 0.37, 9.4], [1.68, 0.36, 0.2], [0.8, 9.51, 11.7], [0.67, 1.17, 9.4], [8.09, 8.19, 0.46], [2.67, 0.06, 4.0], [5.38, 11.44, 9.47], [0.64, 1.31, 3.87], [1.12, 3.3, 2.75], [5.97, 6.49, 3.3], [6.34, 5.59, 6.91], [6.02, 9.65, 0.34], [1.56, 10.33, 9.69], [10.02, 6.68, 12.57], [12.54, 3.83, 12.04], [10.29, 4.58, 3.5], [7.96, 4.4, 10.51], [6.15, 1.97, 8.17], [2.57, 8.18, 12.52], [9.25, 8.42, 2.46], [7.32, 7.61, 7.44], [5.42, 6.52, 10.52], [11.51, 9.0, 2.12], [2.86, 6.53, 5.23], [7.73, 1.05, 9.73], [11.1, 7.48, 8.0], [3.83, 9.71, 9.59], [8.9, 1.64, 0.68], [12.55, 5.14, 3.59], [1.57, 2.73, 0.49], [9.49, 0.55, 2.75], [4.26, 2.58, 9.69], [9.59, 3.9, 7.37], [3.62, 3.15, 5.58], [3.38, 3.7, 3.24], [9.43, 2.46, 4.06], [9.79, 12.32, 6.01], [0.19, 7.03, 2.17], [12.5, 10.52, 3.63], [10.35, 1.97, 6.16], [7.05, 1.01, 11.97], [11.41, 10.61, 5.67], [8.86, 10.91, 7.67], [7.31, 3.98, 8.26], [7.77, 9.5, 11.15], [11.6, 10.31, 0.08], [7.11, 2.59, 4.55], [7.47, 7.59, 9.77], [9.95, 10.32, 11.05], [0.72, 0.03, 7.42], [9.34, 2.74, 9.64], [5.79, 8.74, 4.14], [12.26, 6.08, 0.1], [10.92, 5.29, 8.85], [1.47, 6.49, 9.22], [1.92, 3.05, 8.89], [3.69, 9.37, 3.05], [7.01, 6.16, 1.19], [6.4, 0.64, 5.98], [4.1, 5.2, 6.75], [1.51, 3.36, 6.58], [3.44, 0.29, 1.77], [0.3, 4.5, 9.78], [2.09, 10.43, 4.4], [0.84, 7.26, 11.27], [4.07, 0.86, 5.74], [12.49, 10.63, 7.86], [3.92, 8.45, 7.68], [7.9, 9.82, 3.86], [5.24, 2.67, 11.98], [9.33, 6.21, 10.38], [12.65, 1.7, 6.03], [6.22, 4.82, 12.01], [11.03, 1.81, 12.26], [6.99, 4.95, 4.81], [9.21, 5.34, 5.39]]}}, "density": {"method": "It's an input.", "g_per_cm3": 2.24}, "pressure": {"method": "The static pressure at that density, in r²SCAN+rVV10 by our DFT code.", "known_error": "It was within 1.5 GPa of VASP's in 19 films. It depends on the quench, and isn't a prediction of a deposited film's stress.", "gpa": 0.2}, "thermal_conductivity": {"method": "Calculated by the harmonic theory of Allen and Feldman, in r²SCAN+rVV10 without spin, by our plane-wave PAW DFT code. That relaxed the cell's atoms again at its volume, to 0.003 eV/Å, and found its force constants by perturbation theory, at 500 eV and the k-point (¼, ¼, ¼). They were interpolated to 4×4×4 wavevectors. The long-ranged forces of the Born charges are left out in this cell, where the filled and empty levels at that k-point, which may be a defect's, lie within 0.5 eV, and the levels there are smeared by 0.05 eV. A mode's diffusivity sums its couplings to the others by the heat flux, and we gave that sum's delta function a Gaussian's standard deviation of 1.1 meV, which is four spacings of the lower half of the modes. The modes have Bose–Einstein statistics, and the structure is frozen at every temperature. Anharmonicity, the long free paths of sound waves, any electrons' heat and a film's interfaces are left out.", "known_error": "It failed its check, and can read far too low. For 17 films of silicon nitride, silicon and carbon at room temperature, it gave a median 0.7 of the measured value, and 0.4 to 1.0 for eight in ten. It told them apart no better than one constant does. Hydrogenated silicon came out at a third of the measured value, and a bulk diamond-like carbon at under a tenth. Three carbon films read 0.8 to 1.5 at room temperature, and 0.4 to 0.9 at 100 K.", "cautions": ["Some of these results are doubtful; see the notes after them."], "at_300_k_w_per_m_k": 0.675, "along_x_y_and_z_at_300_k_w_per_m_k": [0.678, 0.672, 0.676], "by_temperature_w_per_m_k": {"100 K": 0.423, "150 K": 0.543, "200 K": 0.611, "250 K": 0.65, "300 K": 0.675, "400 K": 0.702, "500 K": 0.715, "600 K": 0.723}, "notes_on_the_results": {"cautions": ["In this cell, halving or doubling the Gaussian changes the value at 300 K by 12%.", "In this cell, halving or doubling the Gaussian changes the value at 100 K by 18%."]}}, "run_times": ["r²SCAN+rVV10 relaxation, perturbation theory and Allen–Feldman sums in our DFT code (102 atoms): 1,512 s on 16 vCPUs (AMD EPYC)."]}